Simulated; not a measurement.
{"series": "A molecule breaks one of a surface atom's bonds (the etchant: H₂O; the proton's relay: none; the surface: bare α-quartz SiO₂(0001), closed by siloxane bridges; the site: 1; the atom's end groups at first: none; the kind of bond: one to the solid; the earlier steps' gas: HF)", "what_changes": "the number of earlier steps on that atom", "about": "These values are gathered from the members' own records, and the series may have further members that aren't given here. A pair of members is compared in the methods that have both. The methods disagree on it if two put it in opposite orders, each by more than any stated margin, and it's otherwise too close to tell if one is within that margin. Signs are counted likewise. A percentage is null where the mean size is within the margin. Agreement between methods doesn't show that they're right.", "quantities": [{"quantity": "the barrier from the lowest earlier minimum on the surface to the saddle, in eV", "methods_and_checks": [{"for": ["0, (*O)₄Si, bond to *O (a back bond)"], "about": "Plane-wave PAW DFT on slabs in VASP 6.6.1, with no zero-point terms. A learned potential proposed the structures, r²SCAN+rVV10 converged them, and any other method is a single point on those. Where 17 saddles from the same search were set against experiments, mostly for small molecules on silicon and metals, r²SCAN+rVV10's energy from the gas was off by 0.38 eV on average (70% of their mean size), and too low in 16. Against seven measured activation energies of eliminations from silanes, halodisilanes and germanes in the gas, r²SCAN+rVV10 with zero-point terms was off by 0.18 eV on average (8%), and missed our mark on the changes between like reactions (0.28 eV off, or about 100% of their mean size). On those molecules ωB97M-V (7%) and CCSD(T) (5%) met our marks. The highest step of one atom's removal didn't predict the measured activation energies of eight whole etches of Si and SiO₂, and missed our mark. Three of those, all by halogens or their atoms, had a stage for which no path to a stable product was found, and the other five were off by 0.8 eV on average (about 80%). These checks, and any counts of repeated searches, are from calculations in our DFT code, another code. The quickest 26 of 28 steps that were searched afresh in both codes had the same sort of outcome, though in one a search found only a part of the path. Their r²SCAN+rVV10 barriers and other energies differed by a mean 0.018 eV (under 2%), and by at most 0.05 eV but for two reaction energies (0.13 and 0.28 eV), whose searches probably found different products. The other 2 weren't compared. RPBE has no dispersion term, so can put a state that dispersion binds, as it does a large adsorbed molecule, far too high. The methods' agreement is therefore also counted without it."}, {"for": ["1, (*O)₃SiF, bond to *O (a back bond)", "3, (*O)SiF₃, bond to *O (a back bond)"], "about": "Plane-wave PAW DFT on slabs in VASP 6.6.1, with no zero-point terms. A learned potential proposed the structures, r²SCAN+rVV10 converged them, and any other method is a single point on those. Where 17 saddles from the same search were set against experiments, mostly for small molecules on silicon and metals, r²SCAN+rVV10's energy from the gas was off by 0.38 eV on average (70% of their mean size), and too low in 16. Against seven measured activation energies of eliminations from silanes, halodisilanes and germanes in the gas, r²SCAN+rVV10 with zero-point terms was off by 0.18 eV on average (8%), and missed our mark on the changes between like reactions (0.28 eV off, or about 100% of their mean size). On those molecules ωB97M-V (7%) and CCSD(T) (5%) met our marks. The highest step of one atom's removal didn't predict the measured activation energies of eight whole etches of Si and SiO₂, and missed our mark. Three of those, all by halogens or their atoms, had a stage for which no path to a stable product was found, and the other five were off by 0.8 eV on average (about 80%). These checks, and any counts of repeated searches, are from calculations in our DFT code, another code. The quickest 26 of 28 steps that were searched afresh in both codes had the same sort of outcome, though in one a search found only a part of the path. Their r²SCAN+rVV10 barriers and other energies differed by a mean 0.018 eV (under 2%), and by at most 0.05 eV but for two reaction energies (0.13 and 0.28 eV), whose searches probably found different products. The other 2 weren't compared. RPBE has no dispersion term, so can put a state that dispersion binds, as it does a large adsorbed molecule, far too high. The methods' agreement is therefore also counted without it. A value “on a cluster” is a hybrid's on the slab, corrected to the named method on a cluster that is cut from it, and so isn't independent of that hybrid's."}], "members": [{"member": "0, (*O)₄Si, bond to *O (a back bond)", "note": "Its own record lists a doubt. Its saddle is very loose, or another motion's. A proton is held on the way by the surface's own O, so the surface helps this path as a base or a relay would. The proton first goes to another of the atom's bridging O atoms, and the highest saddle only rearranges that five-fold adduct. ", "r²SCAN+rVV10": 2.06, "HSE06-D3(BJ)": 2.16, "rev-vdW-DF2": 2.0, "RPBE": 2.46}, {"member": "1, (*O)₃SiF, bond to *O (a back bond)", "note": "Its own record lists a doubt.", "r²SCAN+rVV10": 1.31, "CCSD(T) on a cluster": 1.52, "HSE06-D3(BJ)": 1.37, "rev-vdW-DF2": 1.19, "RPBE": 1.34, "ωB97M-V on a cluster": 1.42}, {"member": "3, (*O)SiF₃, bond to *O (a back bond)", "note": "Its own record lists a doubt.", "r²SCAN+rVV10": 1.29, "CCSD(T) on a cluster": 1.51, "HSE06-D3(BJ)": 1.35, "rev-vdW-DF2": 1.26, "RPBE": 1.37, "ωB97M-V on a cluster": 1.39}], "agreement": {"margin": 0.03, "all methods but RPBE and CCSD(T) on a cluster and ωB97M-V on a cluster": {"on_each_member's_sign": {"agree": 3, "disagree": 0}, "on_each_pair's_order": {"agree": 2, "disagree": 0, "too_close_to_tell": 1}}, "all methods": {"on_each_member's_sign": {"agree": 3, "disagree": 0}, "on_each_pair's_order": {"agree": 2, "disagree": 0, "too_close_to_tell": 1}}, "HSE06-D3(BJ) against r²SCAN+rVV10": {"on_each_member's_sign": {"agree": 3, "disagree": 0}, "on_each_pair's_order": {"agree": 2, "disagree": 0, "too_close_to_tell": 1}, "mean_difference": 0.0733, "mean_absolute_difference_as_percent_of_the_mean_size": 4.7, "mean_absolute_difference_in_changes_between_members_as_percent_of_their_mean_size": 5.2}, "rev-vdW-DF2 against r²SCAN+rVV10": {"on_each_member's_sign": {"agree": 3, "disagree": 0}, "on_each_pair's_order": {"agree": 2, "disagree": 0, "too_close_to_tell": 1}, "mean_difference": -0.07, "mean_absolute_difference_as_percent_of_the_mean_size": 4.5, "mean_absolute_difference_in_changes_between_members_as_percent_of_their_mean_size": 11.7}, "RPBE against r²SCAN+rVV10": {"on_each_member's_sign": {"agree": 3, "disagree": 0}, "on_each_pair's_order": {"agree": 2, "disagree": 0, "too_close_to_tell": 1}, "mean_difference": 0.17, "mean_absolute_difference_as_percent_of_the_mean_size": 10.9, "mean_absolute_difference_in_changes_between_members_as_percent_of_their_mean_size": 48.1}, "CCSD(T) on a cluster against r²SCAN+rVV10": {"on_each_member's_sign": {"agree": 2, "disagree": 0}, "on_each_pair's_order": {"agree": 0, "disagree": 0, "too_close_to_tell": 1}, "mean_difference": 0.215, "mean_absolute_difference_as_percent_of_the_mean_size": 16.5, "mean_absolute_difference_in_changes_between_members_as_percent_of_their_mean_size": null}, "ωB97M-V on a cluster against r²SCAN+rVV10": {"on_each_member's_sign": {"agree": 2, "disagree": 0}, "on_each_pair's_order": {"agree": 0, "disagree": 0, "too_close_to_tell": 1}, "mean_difference": 0.105, "mean_absolute_difference_as_percent_of_the_mean_size": 8.1, "mean_absolute_difference_in_changes_between_members_as_percent_of_their_mean_size": null}}}, {"quantity": "the largest rise on the whole way from the reactants to the products, any desorption included, in eV", "methods_and_checks": [{"for": ["0, (*O)₄Si, bond to *O (a back bond)"], "about": "Plane-wave PAW DFT on slabs in VASP 6.6.1, with no zero-point terms. A learned potential proposed the structures, r²SCAN+rVV10 converged them, and any other method is a single point on those. Where 17 saddles from the same search were set against experiments, mostly for small molecules on silicon and metals, r²SCAN+rVV10's energy from the gas was off by 0.38 eV on average (70% of their mean size), and too low in 16. Against seven measured activation energies of eliminations from silanes, halodisilanes and germanes in the gas, r²SCAN+rVV10 with zero-point terms was off by 0.18 eV on average (8%), and missed our mark on the changes between like reactions (0.28 eV off, or about 100% of their mean size). On those molecules ωB97M-V (7%) and CCSD(T) (5%) met our marks. The highest step of one atom's removal didn't predict the measured activation energies of eight whole etches of Si and SiO₂, and missed our mark. Three of those, all by halogens or their atoms, had a stage for which no path to a stable product was found, and the other five were off by 0.8 eV on average (about 80%). These checks, and any counts of repeated searches, are from calculations in our DFT code, another code. The quickest 26 of 28 steps that were searched afresh in both codes had the same sort of outcome, though in one a search found only a part of the path. Their r²SCAN+rVV10 barriers and other energies differed by a mean 0.018 eV (under 2%), and by at most 0.05 eV but for two reaction energies (0.13 and 0.28 eV), whose searches probably found different products. The other 2 weren't compared. RPBE has no dispersion term, so can put a state that dispersion binds, as it does a large adsorbed molecule, far too high. The methods' agreement is therefore also counted without it."}, {"for": ["1, (*O)₃SiF, bond to *O (a back bond)", "3, (*O)SiF₃, bond to *O (a back bond)"], "about": "Plane-wave PAW DFT on slabs in VASP 6.6.1, with no zero-point terms. A learned potential proposed the structures, r²SCAN+rVV10 converged them, and any other method is a single point on those. Where 17 saddles from the same search were set against experiments, mostly for small molecules on silicon and metals, r²SCAN+rVV10's energy from the gas was off by 0.38 eV on average (70% of their mean size), and too low in 16. Against seven measured activation energies of eliminations from silanes, halodisilanes and germanes in the gas, r²SCAN+rVV10 with zero-point terms was off by 0.18 eV on average (8%), and missed our mark on the changes between like reactions (0.28 eV off, or about 100% of their mean size). On those molecules ωB97M-V (7%) and CCSD(T) (5%) met our marks. The highest step of one atom's removal didn't predict the measured activation energies of eight whole etches of Si and SiO₂, and missed our mark. Three of those, all by halogens or their atoms, had a stage for which no path to a stable product was found, and the other five were off by 0.8 eV on average (about 80%). These checks, and any counts of repeated searches, are from calculations in our DFT code, another code. The quickest 26 of 28 steps that were searched afresh in both codes had the same sort of outcome, though in one a search found only a part of the path. Their r²SCAN+rVV10 barriers and other energies differed by a mean 0.018 eV (under 2%), and by at most 0.05 eV but for two reaction energies (0.13 and 0.28 eV), whose searches probably found different products. The other 2 weren't compared. RPBE has no dispersion term, so can put a state that dispersion binds, as it does a large adsorbed molecule, far too high. The methods' agreement is therefore also counted without it. A value “on a cluster” is a hybrid's on the slab, corrected to the named method on a cluster that is cut from it, and so isn't independent of that hybrid's."}], "members": [{"member": "0, (*O)₄Si, bond to *O (a back bond)", "note": "Its own record lists a doubt. Its saddle is very loose, or another motion's. A proton is held on the way by the surface's own O, so the surface helps this path as a base or a relay would. The proton first goes to another of the atom's bridging O atoms, and the highest saddle only rearranges that five-fold adduct. ", "r²SCAN+rVV10": 2.06, "HSE06-D3(BJ)": 2.16, "rev-vdW-DF2": 2.0, "RPBE": 2.46}, {"member": "1, (*O)₃SiF, bond to *O (a back bond)", "note": "Its own record lists a doubt.", "r²SCAN+rVV10": 1.31, "CCSD(T) on a cluster": 1.52, "HSE06-D3(BJ)": 1.37, "rev-vdW-DF2": 1.19, "RPBE": 1.38, "ωB97M-V on a cluster": 1.42}, {"member": "3, (*O)SiF₃, bond to *O (a back bond)", "note": "Its own record lists a doubt.", "r²SCAN+rVV10": 1.29, "CCSD(T) on a cluster": 1.51, "HSE06-D3(BJ)": 1.35, "rev-vdW-DF2": 1.26, "RPBE": 1.37, "ωB97M-V on a cluster": 1.39}], "agreement": {"margin": 0.03, "all methods but RPBE and CCSD(T) on a cluster and ωB97M-V on a cluster": {"on_each_member's_sign": {"agree": 3, "disagree": 0}, "on_each_pair's_order": {"agree": 2, "disagree": 0, "too_close_to_tell": 1}}, "all methods": {"on_each_member's_sign": {"agree": 3, "disagree": 0}, "on_each_pair's_order": {"agree": 2, "disagree": 0, "too_close_to_tell": 1}}, "HSE06-D3(BJ) against r²SCAN+rVV10": {"on_each_member's_sign": {"agree": 3, "disagree": 0}, "on_each_pair's_order": {"agree": 2, "disagree": 0, "too_close_to_tell": 1}, "mean_difference": 0.0733, "mean_absolute_difference_as_percent_of_the_mean_size": 4.7, "mean_absolute_difference_in_changes_between_members_as_percent_of_their_mean_size": 5.2}, "rev-vdW-DF2 against r²SCAN+rVV10": {"on_each_member's_sign": {"agree": 3, "disagree": 0}, "on_each_pair's_order": {"agree": 2, "disagree": 0, "too_close_to_tell": 1}, "mean_difference": -0.07, "mean_absolute_difference_as_percent_of_the_mean_size": 4.5, "mean_absolute_difference_in_changes_between_members_as_percent_of_their_mean_size": 11.7}, "RPBE against r²SCAN+rVV10": {"on_each_member's_sign": {"agree": 3, "disagree": 0}, "on_each_pair's_order": {"agree": 2, "disagree": 0, "too_close_to_tell": 1}, "mean_difference": 0.183, "mean_absolute_difference_as_percent_of_the_mean_size": 11.8, "mean_absolute_difference_in_changes_between_members_as_percent_of_their_mean_size": 42.9}, "CCSD(T) on a cluster against r²SCAN+rVV10": {"on_each_member's_sign": {"agree": 2, "disagree": 0}, "on_each_pair's_order": {"agree": 0, "disagree": 0, "too_close_to_tell": 1}, "mean_difference": 0.215, "mean_absolute_difference_as_percent_of_the_mean_size": 16.5, "mean_absolute_difference_in_changes_between_members_as_percent_of_their_mean_size": null}, "ωB97M-V on a cluster against r²SCAN+rVV10": {"on_each_member's_sign": {"agree": 2, "disagree": 0}, "on_each_pair's_order": {"agree": 0, "disagree": 0, "too_close_to_tell": 1}, "mean_difference": 0.105, "mean_absolute_difference_as_percent_of_the_mean_size": 8.1, "mean_absolute_difference_in_changes_between_members_as_percent_of_their_mean_size": null}}}, {"quantity": "the saddle's energy from the gas, in eV", "methods_and_checks": [{"for": ["0, (*O)₄Si, bond to *O (a back bond)"], "about": "Plane-wave PAW DFT on slabs in VASP 6.6.1, with no zero-point terms. A learned potential proposed the structures, r²SCAN+rVV10 converged them, and any other method is a single point on those. Where 17 saddles from the same search were set against experiments, mostly for small molecules on silicon and metals, r²SCAN+rVV10's energy from the gas was off by 0.38 eV on average (70% of their mean size), and too low in 16. Against seven measured activation energies of eliminations from silanes, halodisilanes and germanes in the gas, r²SCAN+rVV10 with zero-point terms was off by 0.18 eV on average (8%), and missed our mark on the changes between like reactions (0.28 eV off, or about 100% of their mean size). On those molecules ωB97M-V (7%) and CCSD(T) (5%) met our marks. The highest step of one atom's removal didn't predict the measured activation energies of eight whole etches of Si and SiO₂, and missed our mark. Three of those, all by halogens or their atoms, had a stage for which no path to a stable product was found, and the other five were off by 0.8 eV on average (about 80%). These checks, and any counts of repeated searches, are from calculations in our DFT code, another code. The quickest 26 of 28 steps that were searched afresh in both codes had the same sort of outcome, though in one a search found only a part of the path. Their r²SCAN+rVV10 barriers and other energies differed by a mean 0.018 eV (under 2%), and by at most 0.05 eV but for two reaction energies (0.13 and 0.28 eV), whose searches probably found different products. The other 2 weren't compared. RPBE has no dispersion term, so can put a state that dispersion binds, as it does a large adsorbed molecule, far too high. The methods' agreement is therefore also counted without it."}, {"for": ["1, (*O)₃SiF, bond to *O (a back bond)", "3, (*O)SiF₃, bond to *O (a back bond)"], "about": "Plane-wave PAW DFT on slabs in VASP 6.6.1, with no zero-point terms. A learned potential proposed the structures, r²SCAN+rVV10 converged them, and any other method is a single point on those. Where 17 saddles from the same search were set against experiments, mostly for small molecules on silicon and metals, r²SCAN+rVV10's energy from the gas was off by 0.38 eV on average (70% of their mean size), and too low in 16. Against seven measured activation energies of eliminations from silanes, halodisilanes and germanes in the gas, r²SCAN+rVV10 with zero-point terms was off by 0.18 eV on average (8%), and missed our mark on the changes between like reactions (0.28 eV off, or about 100% of their mean size). On those molecules ωB97M-V (7%) and CCSD(T) (5%) met our marks. The highest step of one atom's removal didn't predict the measured activation energies of eight whole etches of Si and SiO₂, and missed our mark. Three of those, all by halogens or their atoms, had a stage for which no path to a stable product was found, and the other five were off by 0.8 eV on average (about 80%). These checks, and any counts of repeated searches, are from calculations in our DFT code, another code. The quickest 26 of 28 steps that were searched afresh in both codes had the same sort of outcome, though in one a search found only a part of the path. Their r²SCAN+rVV10 barriers and other energies differed by a mean 0.018 eV (under 2%), and by at most 0.05 eV but for two reaction energies (0.13 and 0.28 eV), whose searches probably found different products. The other 2 weren't compared. RPBE has no dispersion term, so can put a state that dispersion binds, as it does a large adsorbed molecule, far too high. The methods' agreement is therefore also counted without it. A value “on a cluster” is a hybrid's on the slab, corrected to the named method on a cluster that is cut from it, and so isn't independent of that hybrid's."}], "members": [{"member": "0, (*O)₄Si, bond to *O (a back bond)", "note": "Its own record lists a doubt. Its saddle is very loose, or another motion's. A proton is held on the way by the surface's own O, so the surface helps this path as a base or a relay would. The proton first goes to another of the atom's bridging O atoms, and the highest saddle only rearranges that five-fold adduct. ", "r²SCAN+rVV10": 1.86, "HSE06-D3(BJ)": 1.98, "rev-vdW-DF2": 1.83, "RPBE": 2.49}, {"member": "1, (*O)₃SiF, bond to *O (a back bond)", "note": "Its own record lists a doubt.", "r²SCAN+rVV10": 0.99, "CCSD(T) on a cluster": 1.28, "HSE06-D3(BJ)": 1.11, "rev-vdW-DF2": 0.94, "RPBE": 1.38, "ωB97M-V on a cluster": 1.15}, {"member": "3, (*O)SiF₃, bond to *O (a back bond)", "note": "Its own record lists a doubt.", "r²SCAN+rVV10": 0.66, "CCSD(T) on a cluster": 0.96, "HSE06-D3(BJ)": 0.78, "rev-vdW-DF2": 0.67, "RPBE": 1.14, "ωB97M-V on a cluster": 0.82}], "agreement": {"margin": 0.03, "all methods but RPBE and CCSD(T) on a cluster and ωB97M-V on a cluster": {"on_each_member's_sign": {"agree": 3, "disagree": 0}, "on_each_pair's_order": {"agree": 3, "disagree": 0}}, "all methods": {"on_each_member's_sign": {"agree": 3, "disagree": 0}, "on_each_pair's_order": {"agree": 3, "disagree": 0}}, "HSE06-D3(BJ) against r²SCAN+rVV10": {"on_each_member's_sign": {"agree": 3, "disagree": 0}, "on_each_pair's_order": {"agree": 3, "disagree": 0}, "mean_difference": 0.12, "mean_absolute_difference_as_percent_of_the_mean_size": 10.3, "mean_absolute_difference_in_changes_between_members_as_percent_of_their_mean_size": 0.0}, "rev-vdW-DF2 against r²SCAN+rVV10": {"on_each_member's_sign": {"agree": 3, "disagree": 0}, "on_each_pair's_order": {"agree": 3, "disagree": 0}, "mean_difference": -0.0233, "mean_absolute_difference_as_percent_of_the_mean_size": 2.6, "mean_absolute_difference_in_changes_between_members_as_percent_of_their_mean_size": 5.0}, "RPBE against r²SCAN+rVV10": {"on_each_member's_sign": {"agree": 3, "disagree": 0}, "on_each_pair's_order": {"agree": 3, "disagree": 0}, "mean_difference": 0.5, "mean_absolute_difference_as_percent_of_the_mean_size": 42.7, "mean_absolute_difference_in_changes_between_members_as_percent_of_their_mean_size": 20.0}, "CCSD(T) on a cluster against r²SCAN+rVV10": {"on_each_member's_sign": {"agree": 2, "disagree": 0}, "on_each_pair's_order": {"agree": 1, "disagree": 0}, "mean_difference": 0.295, "mean_absolute_difference_as_percent_of_the_mean_size": 35.8, "mean_absolute_difference_in_changes_between_members_as_percent_of_their_mean_size": 3.0}, "ωB97M-V on a cluster against r²SCAN+rVV10": {"on_each_member's_sign": {"agree": 2, "disagree": 0}, "on_each_pair's_order": {"agree": 1, "disagree": 0}, "mean_difference": 0.16, "mean_absolute_difference_as_percent_of_the_mean_size": 19.4, "mean_absolute_difference_in_changes_between_members_as_percent_of_their_mean_size": 0.0}}}, {"quantity": "the adsorption energy, in eV", "methods_and_checks": [{"for": ["0, (*O)₄Si, bond to *O (a back bond)"], "about": "Plane-wave PAW DFT on slabs in VASP 6.6.1, with no zero-point terms. A learned potential proposed the structures, r²SCAN+rVV10 converged them, and any other method is a single point on those. Where 17 saddles from the same search were set against experiments, mostly for small molecules on silicon and metals, r²SCAN+rVV10's energy from the gas was off by 0.38 eV on average (70% of their mean size), and too low in 16. Against seven measured activation energies of eliminations from silanes, halodisilanes and germanes in the gas, r²SCAN+rVV10 with zero-point terms was off by 0.18 eV on average (8%), and missed our mark on the changes between like reactions (0.28 eV off, or about 100% of their mean size). On those molecules ωB97M-V (7%) and CCSD(T) (5%) met our marks. The highest step of one atom's removal didn't predict the measured activation energies of eight whole etches of Si and SiO₂, and missed our mark. Three of those, all by halogens or their atoms, had a stage for which no path to a stable product was found, and the other five were off by 0.8 eV on average (about 80%). These checks, and any counts of repeated searches, are from calculations in our DFT code, another code. The quickest 26 of 28 steps that were searched afresh in both codes had the same sort of outcome, though in one a search found only a part of the path. Their r²SCAN+rVV10 barriers and other energies differed by a mean 0.018 eV (under 2%), and by at most 0.05 eV but for two reaction energies (0.13 and 0.28 eV), whose searches probably found different products. The other 2 weren't compared. RPBE has no dispersion term, so can put a state that dispersion binds, as it does a large adsorbed molecule, far too high. The methods' agreement is therefore also counted without it."}, {"for": ["1, (*O)₃SiF, bond to *O (a back bond)", "3, (*O)SiF₃, bond to *O (a back bond)"], "about": "Plane-wave PAW DFT on slabs in VASP 6.6.1, with no zero-point terms. A learned potential proposed the structures, r²SCAN+rVV10 converged them, and any other method is a single point on those. Where 17 saddles from the same search were set against experiments, mostly for small molecules on silicon and metals, r²SCAN+rVV10's energy from the gas was off by 0.38 eV on average (70% of their mean size), and too low in 16. Against seven measured activation energies of eliminations from silanes, halodisilanes and germanes in the gas, r²SCAN+rVV10 with zero-point terms was off by 0.18 eV on average (8%), and missed our mark on the changes between like reactions (0.28 eV off, or about 100% of their mean size). On those molecules ωB97M-V (7%) and CCSD(T) (5%) met our marks. The highest step of one atom's removal didn't predict the measured activation energies of eight whole etches of Si and SiO₂, and missed our mark. Three of those, all by halogens or their atoms, had a stage for which no path to a stable product was found, and the other five were off by 0.8 eV on average (about 80%). These checks, and any counts of repeated searches, are from calculations in our DFT code, another code. The quickest 26 of 28 steps that were searched afresh in both codes had the same sort of outcome, though in one a search found only a part of the path. Their r²SCAN+rVV10 barriers and other energies differed by a mean 0.018 eV (under 2%), and by at most 0.05 eV but for two reaction energies (0.13 and 0.28 eV), whose searches probably found different products. The other 2 weren't compared. RPBE has no dispersion term, so can put a state that dispersion binds, as it does a large adsorbed molecule, far too high. The methods' agreement is therefore also counted without it. A value “on a cluster” is a hybrid's on the slab, corrected to the named method on a cluster that is cut from it, and so isn't independent of that hybrid's."}], "members": [{"member": "0, (*O)₄Si, bond to *O (a back bond)", "note": "Its own record lists a doubt.", "r²SCAN+rVV10": -0.2, "HSE06-D3(BJ)": -0.18, "rev-vdW-DF2": -0.17, "RPBE": 0.03}, {"member": "1, (*O)₃SiF, bond to *O (a back bond)", "note": "Its own record lists a doubt.", "r²SCAN+rVV10": -0.32, "CCSD(T) on a cluster": -0.24, "HSE06-D3(BJ)": -0.25, "rev-vdW-DF2": -0.26, "RPBE": 0.04, "ωB97M-V on a cluster": -0.27}, {"member": "3, (*O)SiF₃, bond to *O (a back bond)", "note": "Its own record lists a doubt.", "r²SCAN+rVV10": -0.63, "CCSD(T) on a cluster": -0.55, "HSE06-D3(BJ)": -0.57, "rev-vdW-DF2": -0.59, "RPBE": -0.23, "ωB97M-V on a cluster": -0.57}], "agreement": {"margin": 0.03, "all methods but RPBE and CCSD(T) on a cluster and ωB97M-V on a cluster": {"on_each_member's_sign": {"agree": 3, "disagree": 0}, "on_each_pair's_order": {"agree": 3, "disagree": 0}}, "all methods": {"on_each_member's_sign": {"agree": 1, "disagree": 1, "too_close_to_tell": 1}, "on_each_pair's_order": {"agree": 2, "disagree": 0, "too_close_to_tell": 1}}, "HSE06-D3(BJ) against r²SCAN+rVV10": {"on_each_member's_sign": {"agree": 3, "disagree": 0}, "on_each_pair's_order": {"agree": 3, "disagree": 0}, "mean_difference": 0.05, "mean_absolute_difference_as_percent_of_the_mean_size": 13.0, "mean_absolute_difference_in_changes_between_members_as_percent_of_their_mean_size": 11.6}, "rev-vdW-DF2 against r²SCAN+rVV10": {"on_each_member's_sign": {"agree": 3, "disagree": 0}, "on_each_pair's_order": {"agree": 3, "disagree": 0}, "mean_difference": 0.0433, "mean_absolute_difference_as_percent_of_the_mean_size": 11.3, "mean_absolute_difference_in_changes_between_members_as_percent_of_their_mean_size": 7.0}, "RPBE against r²SCAN+rVV10": {"on_each_member's_sign": {"agree": 1, "disagree": 1, "too_close_to_tell": 1}, "on_each_pair's_order": {"agree": 2, "disagree": 0, "too_close_to_tell": 1}, "mean_difference": 0.33, "mean_absolute_difference_as_percent_of_the_mean_size": 86.1, "mean_absolute_difference_in_changes_between_members_as_percent_of_their_mean_size": 39.5}, "CCSD(T) on a cluster against r²SCAN+rVV10": {"on_each_member's_sign": {"agree": 2, "disagree": 0}, "on_each_pair's_order": {"agree": 1, "disagree": 0}, "mean_difference": 0.08, "mean_absolute_difference_as_percent_of_the_mean_size": 16.8, "mean_absolute_difference_in_changes_between_members_as_percent_of_their_mean_size": 0.0}, "ωB97M-V on a cluster against r²SCAN+rVV10": {"on_each_member's_sign": {"agree": 2, "disagree": 0}, "on_each_pair's_order": {"agree": 1, "disagree": 0}, "mean_difference": 0.055, "mean_absolute_difference_as_percent_of_the_mean_size": 11.6, "mean_absolute_difference_in_changes_between_members_as_percent_of_their_mean_size": 3.2}}}, {"quantity": "the reaction energy, in eV", "methods_and_checks": [{"for": ["0, (*O)₄Si, bond to *O (a back bond)"], "about": "Plane-wave PAW DFT on slabs in VASP 6.6.1, with no zero-point terms. A learned potential proposed the structures, r²SCAN+rVV10 converged them, and any other method is a single point on those. Where 17 saddles from the same search were set against experiments, mostly for small molecules on silicon and metals, r²SCAN+rVV10's energy from the gas was off by 0.38 eV on average (70% of their mean size), and too low in 16. Against seven measured activation energies of eliminations from silanes, halodisilanes and germanes in the gas, r²SCAN+rVV10 with zero-point terms was off by 0.18 eV on average (8%), and missed our mark on the changes between like reactions (0.28 eV off, or about 100% of their mean size). On those molecules ωB97M-V (7%) and CCSD(T) (5%) met our marks. The highest step of one atom's removal didn't predict the measured activation energies of eight whole etches of Si and SiO₂, and missed our mark. Three of those, all by halogens or their atoms, had a stage for which no path to a stable product was found, and the other five were off by 0.8 eV on average (about 80%). These checks, and any counts of repeated searches, are from calculations in our DFT code, another code. The quickest 26 of 28 steps that were searched afresh in both codes had the same sort of outcome, though in one a search found only a part of the path. Their r²SCAN+rVV10 barriers and other energies differed by a mean 0.018 eV (under 2%), and by at most 0.05 eV but for two reaction energies (0.13 and 0.28 eV), whose searches probably found different products. The other 2 weren't compared. RPBE has no dispersion term, so can put a state that dispersion binds, as it does a large adsorbed molecule, far too high. The methods' agreement is therefore also counted without it."}, {"for": ["1, (*O)₃SiF, bond to *O (a back bond)", "3, (*O)SiF₃, bond to *O (a back bond)"], "about": "Plane-wave PAW DFT on slabs in VASP 6.6.1, with no zero-point terms. A learned potential proposed the structures, r²SCAN+rVV10 converged them, and any other method is a single point on those. Where 17 saddles from the same search were set against experiments, mostly for small molecules on silicon and metals, r²SCAN+rVV10's energy from the gas was off by 0.38 eV on average (70% of their mean size), and too low in 16. Against seven measured activation energies of eliminations from silanes, halodisilanes and germanes in the gas, r²SCAN+rVV10 with zero-point terms was off by 0.18 eV on average (8%), and missed our mark on the changes between like reactions (0.28 eV off, or about 100% of their mean size). On those molecules ωB97M-V (7%) and CCSD(T) (5%) met our marks. The highest step of one atom's removal didn't predict the measured activation energies of eight whole etches of Si and SiO₂, and missed our mark. Three of those, all by halogens or their atoms, had a stage for which no path to a stable product was found, and the other five were off by 0.8 eV on average (about 80%). These checks, and any counts of repeated searches, are from calculations in our DFT code, another code. The quickest 26 of 28 steps that were searched afresh in both codes had the same sort of outcome, though in one a search found only a part of the path. Their r²SCAN+rVV10 barriers and other energies differed by a mean 0.018 eV (under 2%), and by at most 0.05 eV but for two reaction energies (0.13 and 0.28 eV), whose searches probably found different products. The other 2 weren't compared. RPBE has no dispersion term, so can put a state that dispersion binds, as it does a large adsorbed molecule, far too high. The methods' agreement is therefore also counted without it. A value “on a cluster” is a hybrid's on the slab, corrected to the named method on a cluster that is cut from it, and so isn't independent of that hybrid's."}], "members": [{"member": "0, (*O)₄Si, bond to *O (a back bond)", "note": "Its own record lists a doubt. It's to the lowest product found. The path's own is -0.51 eV in r²SCAN+rVV10.", "r²SCAN+rVV10": -0.7, "HSE06-D3(BJ)": -0.63, "rev-vdW-DF2": -0.67, "RPBE": -0.44}, {"member": "1, (*O)₃SiF, bond to *O (a back bond)", "note": "Its own record lists a doubt. It's to the lowest product found, which is at another bond or site than the path. The path's own is +0.05 eV in r²SCAN+rVV10.", "r²SCAN+rVV10": -0.03, "HSE06-D3(BJ)": 0.06, "rev-vdW-DF2": -0.01, "RPBE": 0.31}, {"member": "3, (*O)SiF₃, bond to *O (a back bond)", "note": "Its own record lists a doubt. It's to the lowest product found. The path's own is +0.14 eV in r²SCAN+rVV10.", "r²SCAN+rVV10": 0.07, "HSE06-D3(BJ)": 0.09, "rev-vdW-DF2": 0.02, "RPBE": -0.23}], "agreement": {"margin": 0.03, "all methods but RPBE": {"on_each_member's_sign": {"agree": 1, "disagree": 0, "too_close_to_tell": 2}, "on_each_pair's_order": {"agree": 2, "disagree": 0, "too_close_to_tell": 1}}, "all methods": {"on_each_member's_sign": {"agree": 1, "disagree": 1, "too_close_to_tell": 1}, "on_each_pair's_order": {"agree": 2, "disagree": 1}}, "HSE06-D3(BJ) against r²SCAN+rVV10": {"on_each_member's_sign": {"agree": 2, "disagree": 0, "too_close_to_tell": 1}, "on_each_pair's_order": {"agree": 2, "disagree": 0, "too_close_to_tell": 1}, "mean_difference": 0.06, "mean_absolute_difference_as_percent_of_the_mean_size": 22.5, "mean_absolute_difference_in_changes_between_members_as_percent_of_their_mean_size": 9.1}, "rev-vdW-DF2 against r²SCAN+rVV10": {"on_each_member's_sign": {"agree": 1, "disagree": 0, "too_close_to_tell": 2}, "on_each_pair's_order": {"agree": 2, "disagree": 0, "too_close_to_tell": 1}, "mean_difference": 0.0, "mean_absolute_difference_as_percent_of_the_mean_size": 12.5, "mean_absolute_difference_in_changes_between_members_as_percent_of_their_mean_size": 10.4}, "RPBE against r²SCAN+rVV10": {"on_each_member's_sign": {"agree": 1, "disagree": 1, "too_close_to_tell": 1}, "on_each_pair's_order": {"agree": 2, "disagree": 1}, "mean_difference": 0.1, "mean_absolute_difference_as_percent_of_the_mean_size": 112.5, "mean_absolute_difference_in_changes_between_members_as_percent_of_their_mean_size": 83.1}}}]}